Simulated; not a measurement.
{"material": "Pnma PtGe(101) on P6₄22 TaSi₂(10-10)", "family": "joints between two conductors", "design": {"substrate": "TaSi2", "film": "PtGe", "fit": 1}, "method": "One abrupt interface between two stoichiometric slabs in vacuum, at 0 K, with the film strained to the substrate. Indices are on the axes of each space group's standard setting. Each crystal was relaxed beforehand in r²SCAN+rVV10 in VASP. The learned potential PET-MAD ranked its faces and endings, and with D3 chose the arrangement, and but for magnetic metals and some other magnets set the film's thinning and inner displacements and each slab's far face, which DFT holds as they are. r²SCAN+rVV10 in our DFT code (PAW, 480 eV, dipole correction) relaxed up to 6 Å on each side of the interface, and the same atoms of each slab alone, for up to three pairs of endings. The values are those of the pair with the highest work of separation less the cost of its two cuts, which is the potential's less what the bare slabs gain in DFT.", "check_against_measurements": {"summary": "The works were compared with published values for 30 pairs. The 6 pairs of solid elements, whose values rest on estimated surface energies, were 0.27 J/m² off (root mean square), but the 24 of a metal on a carbide, nitride or boride, mostly measured as liquid drops and then raised by 28% (the median by which the solid metals' calculated surface energies exceed their liquids' measured surface tensions), were 1.3 J/m² too high on average, and their differences hardly beat predicting none (1.15 against 1.26 J/m²). The work functions of 41 faces, nearly all of elements, were 0.31 eV off, and 0.11 eV too low on average. Works between other compounds, and the distance, are unchecked. About a fifth of the library was added after this comparison: most of its magnets, ordered alloys and semimetals, every crystal of over 24 atoms, and those with Pr, Nd or a noble gas.", "properties": {"work of separation": {"bar": "missed, with an error in a change of 1.18 J/m², against a bar of 0.45 and 1.44 for predicting no change", "least_change_taken_as_resolved": "1.45 J/m²"}, "contact potential": {"bar": "missed, with an error in a change of 0.41 eV, against a bar of 0.30 and 0.82 for predicting no change", "least_change_taken_as_resolved": "0.45 eV"}}}, "warnings": ["Nothing tests how far the two crystals would react in time, or whether this interface could be grown. Other faces, endings or oxygen contents can give very different values."], "substrate": {"formula": "TaSi2", "space_group": "P6_422", "lattice_lengths_A": [4.767, 4.767, 6.553], "face": "(10-10)", "cells_in_the_ending": 1, "outer_planes_before_relaxing": "Si₂, Si at 0.7 Å, Ta₂ at 1.4 Å, Si at 2.2 Å", "on_the_relaxed_bare_face": "each element's outermost atom lies at a depth of 0.0 Å for Si and 1.2 Å for Ta", "bare_work_function_eV": 4.5}, "film": {"formula": "PtGe", "space_group": "Pnma", "lattice_lengths_A": [5.757, 3.713, 6.092], "face": "(101)", "cells_in_the_ending": 1, "outer_planes_before_relaxing": "Pt₂Ge, Ge at 0.9 Å, Ge at 1.7 Å, Pt₂Ge at 2.5 Å", "on_the_relaxed_bare_face": "each element's outermost atom lies at a depth of 0.0 Å for Ge and 0.3 Å for Pt", "note": "The lattice lengths are the unstrained crystal's, and the bare levels the strained film's.", "bare_work_function_eV": 4.97}, "fit": "3 cells of PtGe(101) on 3 of TaSi₂(10-10), with [10-1] along [1-21-3], in 93.7 Å² and 153 atoms; the film is strained by +4.1% and −3.6% in the plane and −0.7% along its normal", "values": {"work_of_separation_J_per_m2": 2.98, "shortest_distance_across_A": 2.33, "contact_potential_eV": 0.47}, "standard_errors": {"work_of_separation_J_per_m2": 0.11, "contact_potential_eV": 0.39, "shortest_distance_across_A": 0.02}, "definitions": {"work_of_separation_J_per_m2": "The energy to part the interface into two relaxed slabs, with the film still strained.", "shortest_distance_across_A": "The shortest distance between an atom of the substrate and one of the film.", "contact_potential_eV": "The film's work function less the substrate's, on the bare faces that join.", "standard_errors": "Rough allowances for tied endings, a field in a slab, charge in r²SCAN's bands or a semimetal's gap on the k-mesh. They aren't statistical, and leave out the method's own error."}, "search": ["the learned potential PET-MAD, with D3's dispersion, relaxed 32 placings of 4 pairs of endings, and has a work of separation of 2.93 J/m² for this one", "TaSi₂ ends, before relaxing and in one cell of its face, in Si₂, Si at 0.7 Å, Ta₂ at 1.4 Å, Si at 2.2 Å", "PtGe ends, before relaxing and in one cell of its face, in Pt₂Ge, Ge at 0.9 Å, Ge at 1.7 Å, Pt₂Ge at 2.5 Å"], "other_endings": ["in the same DFT with TaSi₂ ending in Ta, Si₂ at 0.7 Å, Si at 1.3 Å, Ta₂ at 2.1 Å, which ranks 0.01 J/m² behind: contact potential +1.15 eV and work of separation 2.97 J/m², with a bare work function of 3.82 eV for TaSi₂ and Pt–Si nearest across (its joined cell's furthest atom, of Pt, moved 0.59 Å)", "in the same DFT with TaSi₂ ending in Ta, Si₂ at 0.7 Å, Si at 1.3 Å, Ta₂ at 2.1 Å and PtGe ending in Ge, Pt₂Ge at 0.8 Å, Pt₂Ge at 2.5 Å, which ranks 0.15 J/m² behind: contact potential +1.26 eV and work of separation 2.76 J/m², with a bare work function of 3.82 eV for TaSi₂, a bare work function of 5.08 eV for PtGe and Ge–Si nearest across (its joined cell's furthest atom, of Ge, moved 0.66 Å)", "another pair of endings ties with the first, in this ranking or in the potential's alone, so its values could have come first"], "bonding": "shortest distance across 2.33 Å (Pt–Si, the film's atom first); contacts within 1.17 times their covalent radii and 0.7 Å of both atoms' shortest: Pt–Si 12.8 per nm² at 2.33–2.63 Å, Ge–Si 1.1 per nm² at 2.66 Å, Ge–Ta 2.1 per nm² at 2.95–3.22 Å, Pt–Ta 3.2 per nm² at 3.00–3.09 Å", "structure": {"cell_A": [[4.767, 6.553, 0.0], [-9.534, 6.553, 0.0], [0.0, 0.0, 38.4]], "symbols": "Ta Si Si Si Ta Ta Si Si Si Ta Si Si Si Ta Ta Si Si Si Ta Si Si Si Ta Ta Si Si Si Ta Si Si Si Ta Ta Si Si Si Ta Si Si Si Ta Ta Si Si Si Ta Si Si Si Ta Ta Si Si Si Ta Si Si Si Ta Ta Si Si Si Ta Si Si Si Ta Ta Si Si Si Ta Si Si Si Ta Ta Si Si Si Pt Pt Ge Ge Ge Ge Pt Pt Pt Pt Ge Ge Ge Ge Pt Pt Pt Pt Ge Ge Ge Ge Pt Pt Pt Pt Ge Ge Ge Ge Pt Pt Pt Pt Ge Ge Ge Ge Pt Pt Pt Pt Ge Ge Ge Ge Pt Pt Pt Pt Ge Ge Ge Ge Pt Pt Pt Pt Ge Ge Ge Ge Pt Pt Pt Pt Ge Ge Ge Ge Pt Pt", "substrate_atoms": 81, "positions_from_the_learned_potential_A": [[-2.38, 10.92, 7.31], [-1.28, 6.61, 7.62], [-3.47, 8.68, 7.62], [-4.77, 4.37, 8.26], [-3.57, 6.54, 9.07], [-1.2, 8.75, 9.08], [-2.38, 10.92, 9.9], [-3.54, 8.74, 10.45], [-1.23, 6.55, 10.44], [-4.77, 10.92, 11.15], [-3.52, 6.56, 11.78], [-1.25, 8.73, 11.78], [-2.38, 10.92, 12.42], [-1.19, 6.55, 13.18], [-3.58, 8.74, 13.18], [-4.77, 10.92, 13.96], [-1.13, 8.75, 14.55], [-3.62, 6.53, 14.53], [-2.38, 10.92, 15.27], [-1.09, 6.59, 15.81], [-3.66, 8.71, 15.79], [-4.77, 4.38, 16.56], [-3.5, 6.56, 17.19], [-1.27, 8.77, 17.24], [-2.41, 10.89, 18.44], [-3.74, 8.94, 18.31], [-1.0, 6.46, 18.37], [2.38, 4.37, 7.31], [-6.05, 6.61, 7.62], [1.29, 2.12, 7.62], [-4.77, 10.92, 8.26], [-8.33, 6.54, 9.07], [-5.97, 8.75, 9.08], [2.38, 4.37, 9.9], [1.23, 2.19, 10.45], [-6.0, 6.55, 10.44], [-0.0, 4.37, 11.15], [-8.28, 6.56, 11.78], [-6.02, 8.73, 11.78], [2.38, 4.37, 12.42], [-5.96, 6.55, 13.18], [1.19, 2.18, 13.18], [0.0, 4.37, 13.98], [-5.92, 8.76, 14.53], [-8.4, 6.53, 14.56], [2.38, 4.37, 15.25], [-5.88, 6.58, 15.76], [1.09, 2.14, 15.81], [-4.76, 10.9, 16.61], [-8.28, 6.52, 17.28], [-6.02, 8.72, 17.18], [2.42, 4.37, 18.11], [1.06, 2.31, 18.33], [-5.8, 6.28, 18.24], [-2.38, 4.37, 7.31], [3.48, 6.61, 7.62], [1.29, 8.68, 7.62], [0.0, 4.37, 8.26], [1.2, 6.54, 9.07], [-1.2, 2.2, 9.08], [-2.38, 4.37, 9.9], [1.23, 8.74, 10.45], [3.54, 6.55, 10.44], [-4.77, 4.37, 11.15], [1.25, 6.56, 11.78], [-1.25, 2.18, 11.78], [-2.38, 4.37, 12.42], [3.58, 6.55, 13.18], [1.19, 8.74, 13.18], [-4.77, 4.37, 13.95], [-1.16, 2.19, 14.58], [1.16, 6.55, 14.57], [-2.38, 4.37, 15.24], [3.67, 6.54, 15.9], [1.1, 8.75, 15.88], [-0.01, 4.38, 16.7], [1.27, 6.58, 17.25], [-1.27, 2.16, 17.32], [-2.46, 4.36, 18.12], [0.94, 8.97, 18.6], [3.77, 6.24, 18.63], [-4.95, 4.05, 30.78], [-1.0, 6.19, 30.77], [-2.49, 4.23, 31.09], [0.44, 8.14, 30.27], [-2.52, 7.4, 29.32], [-4.42, 4.76, 28.53], [-1.12, 9.3, 28.38], [-1.93, 4.95, 28.37], [-2.55, 7.41, 26.78], [-3.32, 3.06, 26.78], [-0.01, 7.64, 26.73], [-1.88, 5.01, 25.91], [-4.8, 4.3, 25.15], [-1.92, 8.23, 24.37], [-3.38, 6.24, 24.25], [0.62, 8.46, 24.31], [-4.83, 4.31, 22.67], [-0.75, 6.58, 22.72], [-2.25, 4.56, 22.64], [0.65, 8.5, 21.77], [-2.29, 7.81, 20.88], [-4.16, 5.16, 20.29], [-0.86, 9.73, 20.08], [-1.68, 5.35, 20.31], [-8.13, 6.24, 30.78], [-4.18, 8.37, 30.77], [-5.67, 6.42, 31.09], [-2.73, 10.32, 30.27], [-5.69, 9.59, 29.32], [-7.59, 6.94, 28.53], [-4.3, 11.49, 28.38], [-5.11, 7.13, 28.37], [-5.72, 9.6, 26.78], [-6.5, 5.24, 26.78], [-3.19, 9.82, 26.73], [-5.06, 7.2, 25.91], [-7.98, 6.48, 25.15], [-5.07, 10.4, 24.38], [-6.55, 8.43, 24.27], [-2.56, 10.64, 24.3], [-7.98, 6.52, 22.66], [-3.98, 8.73, 22.66], [-5.43, 6.76, 22.53], [-2.55, 10.67, 21.78], [-5.38, 10.01, 20.9], [-7.33, 7.41, 20.25], [-4.0, 11.95, 20.07], [-4.82, 7.6, 20.01], [-1.77, 1.87, 30.78], [2.17, 4.0, 30.77], [0.69, 2.05, 31.09], [3.62, 5.96, 30.27], [0.66, 5.22, 29.32], [-1.24, 2.57, 28.53], [2.05, 7.12, 28.38], [1.25, 2.76, 28.37], [0.63, 5.23, 26.78], [-0.14, 0.88, 26.78], [3.17, 5.45, 26.73], [1.3, 2.83, 25.91], [-1.62, 2.12, 25.15], [1.27, 6.05, 24.38], [-0.21, 4.06, 24.27], [3.81, 6.28, 24.33], [-1.62, 2.13, 22.62], [2.46, 4.45, 22.74], [0.95, 2.43, 22.63], [3.84, 6.34, 21.76], [0.88, 5.67, 20.86], [-0.88, 3.01, 20.08], [2.33, 7.58, 20.01], [1.64, 3.31, 20.36]], "relaxed_positions_A": [[-2.38, 10.92, 7.31], [-1.28, 6.61, 7.62], [-3.47, 8.68, 7.62], [-4.77, 4.37, 8.26], [-3.57, 6.54, 9.07], [-1.2, 8.75, 9.08], [-2.38, 10.92, 9.9], [-3.54, 8.74, 10.45], [-1.23, 6.55, 10.44], [-4.77, 10.92, 11.15], [-3.52, 6.56, 11.78], [-1.25, 8.73, 11.78], [-2.38, 10.92, 12.42], [-1.19, 6.55, 13.18], [-3.58, 8.74, 13.18], [-4.77, 10.92, 13.96], [-1.14, 8.75, 14.58], [-3.61, 6.55, 14.57], [-2.38, 10.92, 15.27], [-1.1, 6.55, 15.89], [-3.66, 8.75, 15.85], [-4.77, 4.38, 16.56], [-3.48, 6.57, 17.24], [-1.28, 8.77, 17.31], [-2.41, 10.89, 18.5], [-3.76, 8.95, 18.4], [-1.01, 6.48, 18.47], [2.38, 4.37, 7.31], [-6.05, 6.61, 7.62], [1.29, 2.12, 7.62], [-4.77, 10.92, 8.26], [-8.33, 6.54, 9.07], [-5.97, 8.75, 9.08], [2.38, 4.37, 9.9], [1.23, 2.19, 10.45], [-6.0, 6.55, 10.44], [-0.0, 4.37, 11.15], [-8.28, 6.56, 11.78], [-6.02, 8.73, 11.78], [2.38, 4.37, 12.42], [-5.96, 6.55, 13.18], [1.19, 2.18, 13.18], [0.0, 4.37, 13.96], [-5.92, 8.75, 14.57], [-8.4, 6.54, 14.59], [2.38, 4.37, 15.26], [-5.88, 6.56, 15.82], [1.11, 2.17, 15.87], [-4.77, 10.9, 16.6], [-8.27, 6.54, 17.36], [-6.01, 8.71, 17.23], [2.4, 4.35, 18.14], [1.04, 2.32, 18.41], [-5.77, 6.28, 18.32], [-2.38, 4.37, 7.31], [3.48, 6.61, 7.62], [1.29, 8.68, 7.62], [0.0, 4.37, 8.26], [1.2, 6.54, 9.07], [-1.2, 2.2, 9.08], [-2.38, 4.37, 9.9], [1.23, 8.74, 10.45], [3.54, 6.55, 10.44], [-4.77, 4.37, 11.15], [1.25, 6.56, 11.78], [-1.25, 2.18, 11.78], [-2.38, 4.37, 12.42], [3.58, 6.55, 13.18], [1.19, 8.74, 13.18], [-4.77, 4.37, 13.95], [-1.15, 2.18, 14.6], [1.16, 6.56, 14.6], [-2.38, 4.37, 15.25], [3.65, 6.54, 15.95], [1.11, 8.75, 15.93], [-0.0, 4.37, 16.66], [1.26, 6.58, 17.32], [-1.28, 2.17, 17.38], [-2.41, 4.4, 18.17], [0.94, 8.98, 18.64], [3.77, 6.23, 18.69], [-4.95, 4.03, 30.86], [-1.01, 6.17, 30.85], [-2.49, 4.21, 31.17], [0.44, 8.12, 30.36], [-2.52, 7.38, 29.4], [-4.42, 4.74, 28.61], [-1.13, 9.28, 28.46], [-1.93, 4.93, 28.45], [-2.55, 7.39, 26.86], [-3.32, 3.04, 26.86], [-0.01, 7.62, 26.81], [-1.89, 5.0, 26.0], [-4.81, 4.28, 25.23], [-1.91, 8.23, 24.43], [-3.35, 6.26, 24.35], [0.64, 8.44, 24.37], [-4.82, 4.31, 22.75], [-0.76, 6.57, 22.79], [-2.25, 4.55, 22.73], [0.66, 8.49, 21.83], [-2.27, 7.81, 20.93], [-4.14, 5.16, 20.37], [-0.84, 9.74, 20.12], [-1.64, 5.35, 20.42], [-8.13, 6.22, 30.86], [-4.19, 8.35, 30.85], [-5.67, 6.4, 31.17], [-2.74, 10.31, 30.36], [-5.7, 9.57, 29.4], [-7.6, 6.92, 28.61], [-4.3, 11.47, 28.46], [-5.11, 7.11, 28.45], [-5.73, 9.58, 26.86], [-6.5, 5.22, 26.86], [-3.19, 9.8, 26.81], [-5.06, 7.18, 26.0], [-7.98, 6.46, 25.23], [-5.06, 10.39, 24.43], [-6.53, 8.43, 24.36], [-2.55, 10.63, 24.33], [-7.96, 6.54, 22.75], [-3.98, 8.69, 22.68], [-5.43, 6.74, 22.61], [-2.54, 10.67, 21.83], [-5.39, 10.03, 20.96], [-7.34, 7.43, 20.32], [-4.0, 11.97, 20.15], [-4.81, 7.6, 20.06], [-1.78, 1.85, 30.86], [2.17, 3.98, 30.85], [0.69, 2.03, 31.17], [3.62, 5.94, 30.36], [0.66, 5.2, 29.4], [-1.24, 2.55, 28.61], [2.05, 7.1, 28.46], [1.24, 2.74, 28.45], [0.63, 5.21, 26.86], [-0.14, 0.86, 26.86], [3.17, 5.43, 26.81], [1.29, 2.81, 26.0], [-1.63, 2.1, 25.23], [1.28, 6.04, 24.45], [-0.18, 4.06, 24.36], [3.82, 6.26, 24.39], [-1.6, 2.13, 22.74], [2.45, 4.42, 22.82], [0.94, 2.42, 22.71], [3.82, 6.35, 21.84], [0.9, 5.7, 20.95], [-0.9, 3.0, 20.18], [2.33, 7.59, 20.04], [1.61, 3.33, 20.43]], "largest_force_eV_per_A": 0.031}, "run_times": ["structure search with the learned potential PET-MAD and D3 (153 atoms): 234 s on 16 vCPUs (AMD EPYC).", "r²SCAN+rVV10 relaxation of a slab in our DFT code, 8 runs (72 to 153 atoms): 98 to 1,238 s each on 16 vCPUs (Intel Xeon).", "r²SCAN+rVV10 single point of a slab in our DFT code, 7 runs (72 to 153 atoms): 150 to 728 s each on 16 vCPUs (Intel Xeon)."]}